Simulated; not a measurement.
{"formula": "CaMgP2O7", "space_group": "P-1", "property": "electronic permittivity and Born charges", "method": {"name": "HSE06 perturbation theory, with the ions held, on the structure from r²SCAN", "program": "dft", "known_error": "In our tests of HSE06 on 19 crystals without moments, the electronic permittivity was typically 2% from the measured one, and at worst 35% too low."}, "notes": ["The indices and the reflectance, at normal incidence, hold well below the gap and above the vibrations, and the polarisability is by Clausius and Mossotti's relation. A single permittivity is a mean over directions, and the single index and the reflectance follow from the mean electronic permittivity. The principal indices are listed lowest first, and the birefringence is their spread.", "Tensors have x along a and y in the plane of a and b, and a Born tensor is that of the atom at its site's listed position, with a row for each direction of the field. An element's sites are numbered in the structure's order.", "The structure's stability wasn't tested in HSE06.", "The remaining notes are on the crystal's structure and ground state.", "The gap in r²SCAN is typically 20 to 30% too narrow, by our tests."], "values": {"electronic_permittivity": 2.62, "refractive_index": 1.62, "principal_refractive_indices": [1.605, 1.626, 1.628], "birefringence": 0.023, "reflectance_below_the_gap": 0.056, "electronic_polarisability_Å3_per_formula_unit": 10.6, "electronic_permittivity_tensor": [[2.61, 0, -0.04], [0, 2.65, 0], [-0.04, 0, 2.62]], "born_charges_e": [{"site": "Ca", "mean": 2.48, "tensor": [[2.45, 0, -0.22], [0.01, 2.62, 0.04], [-0.05, 0.04, 2.38]]}, {"site": "Mg", "mean": 2.28, "tensor": [[2.32, 0.07, 0.18], [-0.01, 2.33, -0.05], [0.09, -0.05, 2.19]]}, {"site": "P1", "mean": 3.48, "tensor": [[3.4, 0.04, -0.31], [-0.14, 3.49, 0.21], [-0.19, -0.19, 3.55]]}, {"site": "P2", "mean": 3.41, "tensor": [[3.43, -0.13, 0.03], [0.11, 3.29, -0.19], [-0.28, 0.21, 3.52]]}, {"site": "O1", "mean": -1.67, "tensor": [[-2.02, -0.42, -0.05], [-0.35, -1.76, -0.01], [-0.04, 0.07, -1.21]]}, {"site": "O2", "mean": -1.7, "tensor": [[-1.32, 0.14, 0.27], [0.13, -2.24, -0.44], [0.2, -0.44, -1.54]]}, {"site": "O3", "mean": -1.76, "tensor": [[-1.51, 0.13, 0.9], [0.16, -1.12, -0.1], [0.95, -0.12, -2.66]]}, {"site": "O4", "mean": -1.6, "tensor": [[-1.55, -0.31, -0.18], [-0.41, -1.99, -0.21], [-0.24, -0.35, -1.26]]}, {"site": "O5", "mean": -1.68, "tensor": [[-1.86, 0.26, -0.23], [0.29, -1.54, 0.24], [-0.28, 0.32, -1.64]]}, {"site": "O6", "mean": -1.61, "tensor": [[-1.25, -0.08, -0.06], [-0.04, -1.85, 0.44], [-0.03, 0.5, -1.75]]}, {"site": "O7", "mean": -1.63, "tensor": [[-2.08, 0.3, -0.34], [0.24, -1.23, 0.09], [-0.14, 0.01, -1.59]]}]}, "structure": {"cell": {"a": 6.437, "b": 6.531, "c": 6.622, "alpha": 66.14, "beta": 87.03, "gamma": 82.52}, "sites": [["Ca", "2i", 0.14, 0.2313, 0.3203], ["Mg", "2i", 0.3512, 0.4017, 0.7251], ["P", "2i", 0.142, 0.7307, 0.2493], ["P", "2i", 0.3709, 0.8615, 0.8276], ["O", "2i", 0.029, 0.3949, 0.7828], ["O", "2i", 0.066, 0.8838, 0.3631], ["O", "2i", 0.2195, 0.8947, 0.0169], ["O", "2i", 0.2716, 0.7066, 0.7534], ["O", "2i", 0.3283, 0.5542, 0.3646], ["O", "2i", 0.3743, 0.1023, 0.6575], ["O", "2i", 0.4158, 0.244, 0.063]], "relaxed_in": "r²SCAN", "starting_structure": "a guess, made by putting other elements into another crystal's structure, and relaxing or resizing it with learned potentials"}, "ground_state": {"method": "r²SCAN", "program": "dft", "energy_above_hull_meV_per_atom": 0, "magnetic_order": "none"}, "run_times": {"this_property": ["HSE06 single point (22 atoms, 12 k-points): 19 s on 16 vCPUs (Intel Xeon).", "HSE06 DFPT permittivity and Born charges with their ground state (22 atoms, 12 k-points, further k-points of its own for the field's response): 95 s on 16 vCPUs (Intel Xeon).", "Together these used 30 vCPU-minutes."]}}